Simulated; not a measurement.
{"material": "amorphous Sb₅₅In₁₃Se₃₂", "nominal_atomic_percent": {"In": 13.0, "Sb": 55.0, "Se": 32.0}, "how_its_cells_were_made": "A learned potential (a NEP) cooled 6 melts of about 100 atoms (starting temperature 1200 K) at 2.1 K/ps, under 0.3 GPa, and another, PET-MAD, annealed them. VASP, in r²SCAN+rVV10 without spin, then relaxed each glass's atoms and volume at 0 K. The melts were cooled under a load, which was chosen to bring six trial glasses near their measured densities. So fast a quench leaves more disorder than a real glass has, and the composition may really crystallise or unmix.", "remarks": ["Some of these results are doubtful; see the notes after them."], "cell": "Number 5 of 5. One cell's values scatter about the glass's.", "atoms_in_the_cell": {"In": 13, "Sb": 55, "Se": 32}, "structure": {"method": "A learned potential's quench, last relaxed in r²SCAN+rVV10 by our DFT code.", "cubic_cell_side_angstrom": 14.482, "positions_angstrom": {"In": [[3.99, 7.1, 2.93], [10.58, 9.7, 9.08], [12.38, 7.72, 11.77], [2.53, 5.81, 11.9], [3.65, 12.8, 11.99], [8.45, 12.88, 7.34], [5.23, 1.79, 1.97], [14.08, 7.99, 8.25], [6.29, 10.12, 5.37], [8.87, 4.98, 11.68], [9.44, 7.21, 0.21], [2.16, 3.84, 0.76], [8.98, 0.96, 4.11]], "Sb": [[5.37, 14.32, 5.22], [1.27, 2.71, 8.9], [10.7, 6.58, 6.39], [1.23, 7.76, 1.0], [9.21, 7.79, 4.25], [2.81, 11.38, 3.77], [8.79, 9.72, 11.6], [13.01, 1.47, 14.24], [8.21, 12.53, 11.57], [6.14, 6.22, 7.15], [6.84, 8.24, 9.18], [13.57, 12.45, 7.6], [7.13, 8.41, 13.59], [11.44, 13.7, 3.41], [12.49, 12.18, 12.57], [1.4, 8.98, 4.57], [11.03, 9.66, 13.48], [2.17, 2.01, 11.56], [6.3, 12.4, 9.36], [4.55, 2.3, 6.58], [14.25, 12.99, 3.15], [4.98, 0.32, 10.33], [6.67, 9.04, 2.66], [6.24, 12.65, 1.46], [13.41, 10.35, 4.02], [11.84, 4.38, 2.89], [7.69, 5.28, 4.09], [10.93, 0.76, 10.84], [1.37, 9.96, 11.35], [4.36, 10.41, 1.54], [11.58, 4.8, 9.07], [3.56, 5.03, 8.29], [11.8, 1.78, 7.14], [14.43, 2.0, 6.01], [4.16, 11.84, 6.26], [11.3, 13.57, 6.3], [10.09, 11.12, 3.63], [13.32, 9.39, 1.3], [2.28, 5.73, 5.78], [2.99, 0.52, 8.2], [2.04, 13.4, 14.3], [0.88, 13.75, 5.74], [9.88, 3.64, 4.89], [0.35, 11.1, 13.89], [0.63, 1.45, 1.76], [2.52, 3.05, 4.67], [8.29, 1.58, 9.75], [4.51, 10.06, 9.27], [12.99, 6.43, 4.6], [8.48, 10.82, 1.23], [13.33, 0.45, 9.16], [7.87, 12.71, 4.52], [9.32, 3.23, 0.58], [0.19, 0.01, 12.39], [5.52, 4.09, 13.45]], "Se": [[13.19, 9.78, 10.14], [6.16, 13.01, 13.35], [3.78, 0.02, 3.2], [3.75, 6.0, 14.25], [10.24, 6.96, 10.06], [4.52, 3.89, 11.07], [13.22, 2.12, 3.55], [8.17, 2.62, 12.84], [10.8, 5.38, 13.42], [7.78, 1.22, 1.68], [0.4, 7.33, 13.06], [12.01, 3.13, 11.07], [2.69, 7.14, 9.66], [10.96, 7.34, 2.37], [13.76, 6.02, 10.05], [4.03, 1.85, 14.16], [11.71, 13.63, 0.16], [4.14, 10.05, 11.91], [1.68, 12.22, 10.1], [0.87, 3.9, 12.77], [6.64, 6.37, 12.0], [11.89, 8.9, 6.89], [4.34, 4.08, 2.93], [0.56, 5.57, 2.15], [8.59, 4.06, 9.21], [7.73, 5.2, 1.36], [14.3, 5.45, 6.67], [10.17, 12.34, 9.34], [4.79, 7.88, 5.74], [8.15, 9.51, 7.3], [1.44, 9.47, 7.11], [7.99, 1.05, 7.24]]}}, "density": {"method": "The volume that VASP's r²SCAN+rVV10 gave after the learned potential's quench.", "known_error": "It was about 4% under the measured density in 32 chalcogenide glasses and films.", "g_per_cm3": 5.86}, "thermal_conductivity": {"method": "Calculated by the harmonic theory of Allen and Feldman, in r²SCAN+rVV10 without spin, by our plane-wave PAW DFT code. That relaxed the cell's atoms again at its volume, to 0.003 eV/Å, and found its force constants by perturbation theory, at 300 eV and Γ. They were interpolated to 4×4×4 wavevectors. The long-ranged forces of the Born charges are left out in this cell, where the filled and empty levels at that k-point, which may be a defect's, lie within 0.5 eV, and the levels there are smeared by 0.05 eV. A mode's diffusivity sums its couplings to the others by the heat flux, and we gave that sum's delta function a Gaussian's standard deviation of 0.33 meV, which is four spacings of the lower half of the modes. The modes have Bose–Einstein statistics, and the structure is frozen at every temperature. Anharmonicity, the long free paths of sound waves, any electrons' heat and a film's interfaces are left out.", "known_error": "It usually reads low, and it failed its check on changes. For about 35 chalcogenide glasses and films at room temperature, it gave a median of about 0.75 of the measured value, and 0.6 to 1.15 for eight in ten. Most bulk selenides read about 0.7, as did Ge₂Sb₂Te₅, the best-measured film, while one laboratory's films and two Te-rich glasses mostly read high. It followed the changes among bulk Ge–Ga–Se glasses, but among like tellurides it did worse than assuming none. Other temperatures are unchecked, and many such glasses soften or crystallise below 600 K.", "at_300_k_w_per_m_k": 0.184, "along_x_y_and_z_at_300_k_w_per_m_k": [0.188, 0.182, 0.183], "by_temperature_w_per_m_k": {"100 K": 0.169, "150 K": 0.178, "200 K": 0.181, "250 K": 0.183, "300 K": 0.184, "400 K": 0.185, "500 K": 0.186, "600 K": 0.186}}, "notes_on_the_results": {"remarks": ["5 of the 6 melts showed Bragg peaks at first, and ended amorphous only when cooled again, faster.", "1 of the 6 melts ended with crystallites or stacked layers, and is left out."]}, "run_times": ["r²SCAN+rVV10 relaxation, perturbation theory and Allen–Feldman sums in our DFT code (100 atoms): 1,012 s on 16 vCPUs (AMD EPYC)."]}